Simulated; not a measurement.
{"formula": "Ag3BiF7", "space_group": "Cm", "property": "spontaneous polarisation and its reversal", "method": {"name": "r²SCAN, by the Berry phase along a path from a relaxed non-polar structure, at 0 K", "program": "The DFT code, with our own scripts for that structure, the path, the branch and the barrier", "known_error": "In our tests on 22 ferroelectric phases, the polarisation at 0 K was typically 28% from the one measured at finite temperature and usually too high, by half or more in all five with barriers under 5 meV per atom. At worst it was 6.6 times the measured one in SrBi₂Ta₂O₉ and 3.5 times in Sn₂P₂S₆, or 1.9 and 2.3 times other published values, which we took up only after seeing those misses. No measurement tests the barrier or the field."}, "notes": ["The polarisation is the change from the reference, a non-polar structure halfway to the reversed crystal, on the one branch that the Berry phase follows over 6 points of a path from there to the crystal, which are interpolated and not relaxed. It is the charge that this route carries, and one that moves other atoms, or turns whole molecules, can give another size or the opposite sign.", "The components add as vectors along the cell's oblique axes, and so aren't projections.", "The reference was relaxed with its symmetry held, and is given with its own axes, origin and order of sites.", "The shifts of the crystal's sites run from the reference to the crystal, and are measured from the mean of the F atoms.", "The reference is the top of the path. Another route could be easier.", "The ideal field comes from the path's steepest slope of the energy against the polarisation, with the whole crystal turning over at once. Real crystals switch at far lower fields, by moving the walls between domains, if they don't break down first.", "References were sought only in the cell of the crystal's magnetic order. An antipolar order that needs a larger cell wasn't tried, and could lie far lower, even below the crystal.", "Where a cation has a lone pair, as Pb, Bi and Sn can, r²SCAN can greatly overstate the polar distortion, as it did in PbTiO₃ and Sn₂P₂S₆.", "Spin–orbit coupling, which the path leaves out, may narrow the gap along it, and if it closes the gap the polarisation doesn't hold.", "The remaining notes are on the crystal's structure and ground state.", "r²SCAN can choose the wrong magnetic order, or give one to a crystal that really has none."], "caution": "Some of these results are doubtful; see the notes after them.", "values": {"spontaneous_polarisation_μC_per_cm2": 15.1, "switching_barrier_upper_bound_meV_per_atom": 41.5, "polar_well_depth_upper_bound_meV_per_atom": 41.5, "ideal_switching_field_upper_bound_MV_per_cm": 43.6, "its_components_along_the_axes_μC_per_cm2": {"a": -10.4, "c": -18.8}, "quanta_between_branches_μC_per_cm2": {"a": 74.0, "c": 63.6}, "shifts_along_the_polarisation_Å": {"Ag1": 0.17, "Ag2": 0.17, "Bi": 0.35, "F1": -0.22, "F2": -0.55, "F3": -0.25, "F4": 0.26, "F5": 0.25}, "reference_band_gap_eV": 0.5, "reference_energy_above_the_crystal_meV_per_atom": 41.5, "reference_structure": {"space_group": "C2/m", "cell": {"a": 8.169, "b": 8.045, "c": 6.642, "beta": 126.92}, "sites": [["Ag", "2a", 0, 0, 0], ["Ag", "4h", 0, 0.2639, 0.5], ["Bi", "2b", 0, 0.5, 0], ["F", "2c", 0, 0, 0.5], ["F", "4i", 0.3613, 0, 0.2104], ["F", "8j", 0.1588, 0.27, 0.2445]]}}, "structure": {"cell": {"a": 7.962, "b": 7.844, "c": 6.838, "beta": 126.21}, "sites": [["Ag", "2a", 0, 0, 0], ["Ag", "4b", 0.0131, 0.2405, 0.5023], ["Bi", "2a", 0.5306, 0, 0.9719], ["F", "2a", 0.2182, 0, 0.8634], ["F", "2a", 0.5811, 0, 0.6328], ["F", "2a", 0.9181, 0, 0.2888], ["F", "4b", 0.0873, 0.2947, 0.2296], ["F", "4b", 0.4001, 0.2482, 0.7408]], "relaxed_in": "r²SCAN", "starting_structure": "a calculated one from the Alexandria database"}, "ground_state": {"method": "r²SCAN", "program": "dft", "energy_above_hull_meV_per_atom": 39, "magnetic_order": "antiferromagnetic", "kind_of_order_is_decided_in_this_method": false}, "notes_on_the_results": {"notes": ["The path has a gap at every point that was calculated.", "The search went on to far references, which take a large shear, or a shift of over 1.2 Å for some atom or 0.56 Å as a root mean square, but any that DFT was given couldn't be relaxed, or changed too far as it relaxed.", "Of three far references that were found, DFT was given only the nearest two.", "The remaining notes are on the crystal's structure and ground state.", "The magnetic order is undecided, since the lowest states are too close to rank with confidence.", "The gap depends on the order: in r²SCAN and on the same k-points, another state, with a net moment of 1.0 μB per formula unit, has a gap that is 0.18 eV narrower.", "Without a U, the gap in r²SCAN of a compound with moments on an open d shell can be several times too narrow."]}, "run_times": {"this_property": ["r²SCAN relaxation, 8 runs (22 atoms): from 29 s (216 k-points, 3 steps) to 1.8 min (64 k-points, spin-polarised, 18 steps) on 16 vCPUs (AMD EPYC), summing to 7.6 min.", "r²SCAN single point, 2 runs (22 atoms): 21 s (120 k-points, spin-polarised) and 21 s (252 k-points) on 16 vCPUs (AMD EPYC).", "r²SCAN single point with band energies, 2 runs (22 atoms, 120 k-points, spin-polarised): 33 s (bands at 39 k-points) and 46 s (bands at 133 k-points) on 16 vCPUs (AMD EPYC).", "r²SCAN single point with Berry-phase polarisation, 6 runs (22 atoms, 75 k-points, spin-polarised): 15 to 20 s each on 16 vCPUs (AMD EPYC), summing to 1.7 min.", "The learned potential PET-OMat, screening of polarisation-switching paths (22 atoms, 3 paths): 38 s on 4 vCPUs (AMD EPYC).", "Together these used 3.1 vCPU-hours."]}}